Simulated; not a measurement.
{"formula": "TlPt2S3", "space_group": "P-3m1", "property": "Seebeck coefficient against doping and temperature", "of": {"carriers": "holes"}, "method": {"name": "Boltzmann equation at a constant relaxation time, on r²SCAN's bands with spin–orbit coupling", "program": "The DFT code and BoltzTraP2 26.3.1", "known_error": "In our only tests with gaps over 1 eV in r²SCAN, on three oxides and TiCoSb, whose gaps reach 2.2 eV, it fell short of all 14 measured coefficients, typically by a third."}, "notes": ["BoltzTraP2 interpolated the bands from 282 k-points that symmetry leaves distinct, and misses further points near the edges by about 1 meV.", "Each mass is that of one parabolic band with as many holes and the same conductivity or Seebeck coefficient. Those are of the holes alone, and count the undoped crystal's own among them.", "The values without an axis are for grains of all orientations side by side.", "While one sign of carrier conducts, the coefficient depends on how the relaxation time changes with energy, and not on its length. The second set of values has scattering in proportion to the density of states, which in doped crystals missed measurements by more, nearly always falling short, and sometimes had the wrong sign.", "The highest power factor is sought among the dopings of 10¹⁷ to 10²¹ per cm³ that give the coefficient the carriers' own sign, and leave the Fermi level within 0.5 eV of the gap.", "Doping only moves the Fermi level in the static crystal's bands, which is crude at 10²¹ per cm³. Phonon drag and polarons are left out, and whether the crystal can be so doped or so heated isn't calculated."], "caution": "Some of these results are doubtful; see the notes after them.", "structure": {"cell": {"a": 7.136, "c": 6.079}, "sites": [["Tl", "2d", "1/3", "2/3", 0.3736], ["Pt", "1a", 0, 0, 0], ["Pt", "3e", 0.5, 0, 0], ["S", "6i", 0.1698, 0.8302, 0.8075]], "relaxed_in": "r²SCAN", "starting_structure": "a calculated one from the Materials Project"}, "values": {"net_doping_per_cm3": [1e+18, 1e+19, 1e+20, 1e+21], "seebeck_coefficient_microvolt_per_K": {"300 K": [564, 368, 195, 88], "600 K": [693, 495, 302, 128], "900 K": [227, 531, 347, 155]}, "seebeck_coefficient_with_scattering_by_density_of_states_microvolt_per_K": {"300 K": [478, 282, 100, 4], "600 K": [593, 396, 203, 51], "900 K": [234, 455, 270, 96]}, "seebeck_coefficient_by_axis_microvolt_per_K": {"a": {"300 K": [556, 360, 185, 82], "600 K": [687, 489, 297, 130], "900 K": [164, 531, 350, 164]}, "c": {"300 K": [573, 378, 205, 93], "600 K": [699, 501, 307, 127], "900 K": [295, 531, 344, 147]}}, "conductivity_over_relaxation_time_1e18_per_ohm_m_s": {"300 K": [0.044, 0.43, 3.9, 25], "600 K": [0.027, 0.27, 2.6, 20], "900 K": [0.037, 0.19, 1.8, 15]}, "conductivity_over_relaxation_time_by_axis_1e18_per_ohm_m_s": {"a": {"300 K": [0.034, 0.34, 3.0, 17], "600 K": [0.02, 0.2, 1.9, 14], "900 K": [0.028, 0.14, 1.3, 11]}, "c": {"300 K": [0.062, 0.61, 5.7, 42], "600 K": [0.041, 0.41, 4.0, 31], "900 K": [0.053, 0.29, 2.9, 24]}}, "undoped_seebeck_coefficient_microvolt_per_K": {"600 K": -271, "900 K": -235}, "undoped_seebeck_coefficient_with_scattering_by_density_of_states_microvolt_per_K": {"600 K": -114, "900 K": -182}, "undoped_seebeck_coefficient_by_axis_microvolt_per_K": {"a": {"600 K": -354, "900 K": -300}, "c": {"600 K": -173, "900 K": -156}}, "undoped_conductivity_over_relaxation_time_1e18_per_ohm_m_s": {"600 K": 0.00068, "900 K": 0.036}, "undoped_conductivity_over_relaxation_time_by_axis_1e18_per_ohm_m_s": {"a": {"600 K": 0.00055, "900 K": 0.03}, "c": {"600 K": 0.00093, "900 K": 0.049}}, "undoped_carriers_of_each_sign_per_cm3": {"600 K": 9500000000000000.0, "900 K": 6.5e+17}, "fermi_level_below_the_valence_band_top_eV": {"300 K": [-0.1, -0.04, 0.03, 0.13], "600 K": [-0.29, -0.17, -0.05, 0.1], "900 K": [-0.48, -0.32, -0.14, 0.06]}, "conductivity_mass_in_electron_masses": {"300 K": [0.65, 0.65, 0.72, 1.1], "600 K": [1.1, 1.1, 1.1, 1.4], "900 K": [1.5, 1.5, 1.5, 1.8]}, "seebeck_mass_in_electron_masses": {"300 K": [1.7, 1.7, 2.0, 3.1], "600 K": [2.4, 2.4, 2.4, 2.5], "900 K": [2.3, 2.3, 2.3, 2.1]}, "highest_power_factor_over_relaxation_time_1e10_W_per_m_K2_s": {"300 K": 21, "600 K": 36, "900 K": 39}, "doping_at_that_power_factor_per_cm3": {"300 K": 6e+20, "600 K": 5e+20, "900 K": 7e+20}, "seebeck_coefficient_at_that_power_factor_microvolt_per_K": {"300 K": 111, "600 K": 173, "900 K": 190}, "gap_of_these_bands_eV": 1.06}, "ground_state": {"method": "r²SCAN", "program": "dft", "energy_above_hull_meV_per_atom": 0, "magnetic_order": "none"}, "notes_on_the_results": {"notes": ["The undoped crystal's own electrons and holes change the coefficient by 10 μV/K or more up to 10¹⁹ per cm³ at 900 K, and the second set's often at heavier doping and lower temperature too. Those values hang on the gap, and on giving electrons and holes the same relaxation time. r²SCAN usually makes a gap too narrow. HSE06 gives these bands a gap of 1.51 eV.", "The bands have a gap of 1.06 eV, against a gap of 1.14 eV without spin–orbit coupling.", "Within 0.3 eV of their top, the valence bands have maxima at M (3 valleys), at L (3 valleys, 0.10 eV lower) and at a point near k = (0, 0, 0.33) (2 valleys, 0.10 eV lower). Here k is in the reciprocal axes of the conventional cell. Valleys with a barrier of under 15 meV between them count as one.", "The undoped values hang on the gap, and the coefficient above all on the assumption that electrons and holes have the same relaxation time. At 600 K they hold only for a perfect crystal, since a real one's defects can outnumber so few carriers. At 300 K the gap is too wide for the sums to give them.", "The remaining notes are on the crystal's structure and ground state.", "Without spin–orbit coupling, a narrow gap in r²SCAN of a compound of Sb, Te, Hg or Tl can be too wide as well as too narrow."]}, "run_times": {"this_property": ["r²SCAN+SOC single point with band energies, 3 runs (12 atoms, 48 k-points): from 29 s (bands at 26 k-points) to 63 s (bands at 159 k-points) on 16 vCPUs (Intel Xeon), summing to 2.3 min.", "BoltzTraP2, band interpolation and Boltzmann transport (12 atoms, 12 bands, 282 irreducible k-points): 3 s on 4 vCPUs (AMD EPYC).", "BoltzTraP2, band interpolation and search for valleys (12 atoms, 12 bands, 282 irreducible k-points): 2 s on 4 vCPUs (AMD EPYC).", "Together these used 37 vCPU-minutes."]}}